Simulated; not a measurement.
{"formula": "Sr2Pd3Ge2", "space_group": "C2/m", "property": "electric field gradients and quadrupole couplings", "method": {"name": "r²SCAN", "program": "our DFT code", "known_error": "In our tests on 74 crystals, 83 quadrupole couplings of various elements lay typically 10% from the measured ones, and within 25% four times in five, though small ones can be far off."}, "notes": ["The gradients are for atoms at rest. Vzz is the tensor's principal value of largest size. A coupling is the size of eQVzz/h, for the isotope's tabulated quadrupole moment Q (Stone, IAEA, INDC(NDS)-0833, 2021). A site's number counts its element's sites in the structure's order."], "caution": "Some of these results are doubtful; see the notes after them.", "values": {"sites": {"Sr": {"Vzz_1e21_V_per_m2": -6.62, "asymmetry": 0.59, "isotope": "87Sr", "quadrupole_coupling_size_MHz": 48.8, "highest_NQR_line_MHz": 7.9}, "Pd1": {"Vzz_1e21_V_per_m2": -11.7, "asymmetry": 0.5, "isotope": "105Pd", "quadrupole_coupling_size_MHz": 186, "highest_NQR_line_MHz": 53.6}, "Pd2": {"Vzz_1e21_V_per_m2": 9.08, "asymmetry": 0.76, "isotope": "105Pd", "quadrupole_coupling_size_MHz": 145, "highest_NQR_line_MHz": 39.9}, "Ge": {"Vzz_1e21_V_per_m2": -5.69, "asymmetry": 0.36, "Vzz_axis": "at 62° to its shortest bond (to Pd)", "isotope": "73Ge", "quadrupole_coupling_size_MHz": 27.0, "highest_NQR_line_MHz": 4.45}}}, "structure": {"cell": {"a": 11.43, "b": 4.046, "c": 7.289, "beta": 114.5}, "sites": [["Sr", "4i", 0.3757, 0, 0.2369], ["Pd", "2a", 0, 0, 0], ["Pd", "4i", 0.1557, 0, 0.418], ["Ge", "4i", 0.3492, 0, 0.7786]], "relaxed_in": "r²SCAN", "starting_structure": "a calculated one from the Alexandria database"}, "ground_state": {"method": "r²SCAN", "program": "our DFT code", "energy_above_hull_meV_per_atom": 52, "magnetic_order": "none"}, "notes_on_the_results": {"notes": ["By Löwdin's projections, Ge's p orbital along the axis of Vzz holds 1.12 electrons, and the two across it 0.94 each on average. These counts move charge from anions to cations, so they compare only between sites with like neighbours, and to about 0.03 electron. In our tests an imbalance of under 0.2 electron followed the gradient poorly.", "The gradient at Pd1 and Pd2 is what is left of large parts that cancel. In our repeats of gradients over 0.3 × 10²¹ V/m² that passed our other checks, our DFT code's and VASP's sizes differed by over a quarter at 3 of 36 sites of Pd and 12 of 55 of Pt.", "At Sr, Pd1 and Pd2, a coarser mesh of k-points may change the gradient by up to a quarter, or by 0.04 × 10²¹ V/m² where it is small."]}, "run_times": {"this_property": ["Our DFT code, r²SCAN single point with electric field gradients, 2 runs (7 atoms): 17 s (1,323 k-points) and 28 s (2,673 k-points) on 16 vCPUs (AMD EPYC).", "Our DFT code, r²SCAN single point (7 atoms, 576 k-points): 11 s on 16 vCPUs (AMD EPYC).", "Together these used 15 vCPU-minutes."]}}